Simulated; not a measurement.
{"formula": "LaZnAsO", "space_group": "P4/nmm", "property": "core-level binding energy in X-ray photoemission", "of": {"line": "As 3d5/2"}, "method": {"name": "HSE06 without the valence electrons' spin–orbit coupling, with a core electron taken out of one atom in a supercell of 64 atoms, and the valence electrons relaxed (ΔSCF)", "program": "dft", "known_error": "In our tests without moments, this calculation in HSE06 put 15 measured lines of elements past Ti too low by 0.4 to 2.8 eV, so only differences between one element's crystals should be set against measurements."}, "notes": ["The hole leaves the supercell charged. The DFT code adds 0.22 eV for its periodic images, with the electrons' permittivity of 7.3 to 9.6 that it gives in r²SCAN.", "Counted from the valence band's top, an energy tells as much of that top as of the atom's charge, and a spectrum that is counted from the Fermi level would lie higher.", "The energies are the calculation's own, with no measured line to set their scale. In the supercell, the DFT code's search for a lower state of the electrons was off. Satellites, vibrations and surfaces are left out."], "structure": {"origin_choice": 2, "cell": {"a": 4.09, "c": 9.109}, "sites": [["La", "2c", 0.25, 0.25, 0.3662], ["Zn", "2a", 0.75, 0.25, 0], ["As", "2c", 0.25, 0.25, 0.8314], ["O", "2b", 0.75, 0.25, 0.5]], "relaxed_in": "r²SCAN", "starting_structure": "a calculated one from the Materials Project"}, "values": {"binding_energy_from_the_valence_band_top_eV": 39.73, "counted_from": "the valence band's top"}, "ground_state": {"method": "r²SCAN", "program": "dft", "energy_above_hull_meV_per_atom": 0, "magnetic_order": "none"}, "notes_on_the_results": {"notes": ["The same calculation in plain r²SCAN gives 40.82 eV. Part of that difference is the core's own, and alike in all of the element's crystals.", "The remaining notes are on the crystal's structure and ground state.", "At its size, the gap in r²SCAN is typically 20 to 40% too narrow, by our tests, and can be under half the real one."]}, "run_times": {"this_property": ["HSE06 single point (8 atoms, 64 k-points): 9 s on 16 vCPUs (AMD EPYC).", "r²SCAN DFPT permittivity and Born charges with their ground state (8 atoms, 216 k-points, further k-points of its own for the field's response): 21 s on 16 vCPUs (AMD EPYC).", "pydefect, image-charge correction: 1 s on 4 vCPUs (Intel Xeon).", "HSE06 ΔSCF core-level binding energy from a ground state and a spin-polarised core-hole run (64 atoms, 2×2×2 k-mesh): 49 min on 32 vCPUs (Intel Xeon).", "r²SCAN single point (8 atoms, 64 k-points): 3 s on 4 vCPUs (AMD EPYC).", "r²SCAN ΔSCF core-level binding energy from a ground state and a spin-polarised core-hole run (64 atoms, 2×2×2 k-mesh): 82 s on 16 vCPUs (AMD EPYC).", "Together these used 26 vCPU-hours."]}}